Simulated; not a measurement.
{"material": "amorphous Sb₄₀Se₃₂Te₂₈", "nominal_atomic_percent": {"Sb": 40.0, "Se": 32.0, "Te": 28.0}, "how_its_cells_were_made": "A learned potential (a NEP) cooled 6 melts of about 100 atoms (starting temperature 1200 K) at 0.7 to 6.3 K/ps, under 0.3 GPa, and another, PET-MAD, annealed them. VASP, in r²SCAN+rVV10 without spin, then relaxed each glass's atoms and volume at 0 K. The melts were cooled under a load, which was chosen to bring six trial glasses near their measured densities. So fast a quench leaves more disorder than a real glass has, and the composition may really crystallise or unmix.", "cell": "Number 5 of 6. One cell's values scatter about the glass's.", "atoms_in_the_cell": {"Sb": 40, "Se": 32, "Te": 28}, "structure": {"method": "A learned potential's quench, last relaxed in r²SCAN+rVV10 by our DFT code.", "cubic_cell_side_angstrom": 14.946, "positions_angstrom": {"Sb": [[7.32, 2.24, 4.97], [3.5, 8.06, 0.29], [1.26, 14.53, 7.33], [9.17, 12.85, 3.17], [14.5, 5.95, 10.57], [5.99, 5.7, 3.58], [7.47, 8.12, 8.4], [13.51, 8.85, 14.49], [3.45, 2.67, 5.25], [10.27, 0.93, 7.23], [2.12, 3.16, 11.77], [14.62, 0.16, 9.73], [2.37, 11.81, 1.33], [2.72, 11.49, 12.01], [12.0, 9.72, 7.11], [4.03, 8.13, 10.69], [0.37, 7.87, 6.47], [3.14, 4.03, 9.19], [0.77, 14.9, 3.07], [12.71, 13.35, 5.83], [10.86, 4.17, 1.41], [5.68, 10.19, 2.61], [9.71, 7.94, 14.86], [10.91, 3.79, 11.9], [9.96, 9.0, 11.62], [5.2, 14.66, 9.57], [6.86, 11.34, 11.04], [12.33, 6.4, 4.11], [9.27, 9.15, 4.0], [12.17, 12.35, 11.97], [1.12, 11.22, 4.85], [5.27, 11.81, 7.03], [11.34, 14.62, 0.5], [6.68, 5.18, 11.37], [9.79, 4.34, 8.16], [1.61, 6.16, 3.26], [14.81, 0.69, 14.27], [14.14, 4.85, 14.62], [5.57, 14.35, 1.49], [8.18, 1.73, 14.26]], "Se": [[14.47, 3.43, 11.01], [13.85, 8.59, 8.51], [9.29, 2.1, 1.69], [14.07, 9.26, 4.68], [11.67, 3.91, 3.94], [5.21, 9.5, 8.28], [2.75, 9.26, 2.52], [8.19, 10.62, 1.83], [1.87, 6.3, 9.2], [7.87, 4.79, 5.17], [1.41, 10.68, 14.12], [9.52, 11.41, 5.37], [7.85, 14.12, 0.29], [8.83, 11.14, 12.74], [4.89, 11.98, 0.44], [14.19, 5.61, 5.8], [1.92, 14.59, 0.58], [3.36, 5.7, 1.41], [7.44, 8.15, 11.01], [11.91, 6.84, 13.9], [11.89, 2.93, 7.42], [4.9, 10.01, 12.46], [3.61, 12.68, 8.88], [13.25, 1.28, 1.35], [6.03, 8.33, 0.83], [14.28, 0.51, 5.75], [12.81, 9.78, 12.08], [5.48, 2.0, 6.82], [11.76, 14.01, 8.23], [0.22, 12.02, 7.13], [14.31, 6.54, 1.66], [1.76, 9.43, 10.76]], "Te": [[1.35, 2.84, 7.42], [11.34, 9.98, 1.04], [6.68, 8.42, 4.95], [0.82, 3.39, 3.13], [6.19, 5.59, 8.52], [5.41, 2.67, 14.56], [6.61, 13.63, 4.04], [3.04, 13.76, 4.27], [10.5, 7.42, 6.31], [7.36, 13.29, 8.15], [1.48, 3.14, 0.4], [5.51, 2.75, 2.87], [10.31, 10.57, 9.29], [0.68, 6.7, 13.09], [2.14, 0.38, 11.22], [8.98, 4.79, 13.68], [4.29, 6.09, 12.73], [14.53, 12.39, 10.43], [14.3, 12.4, 2.95], [9.23, 6.35, 2.24], [6.06, 13.82, 12.11], [10.86, 0.22, 4.5], [10.94, 0.6, 12.85], [9.1, 2.42, 10.19], [3.82, 5.52, 5.49], [5.33, 2.59, 11.76], [10.97, 6.05, 10.03], [13.42, 12.88, 14.48]]}}, "density": {"method": "The volume that VASP's r²SCAN+rVV10 gave after the learned potential's quench.", "known_error": "It was about 4% under the measured density in 32 chalcogenide glasses and films.", "g_per_cm3": 5.46}, "thermal_conductivity": {"method": "Calculated by the harmonic theory of Allen and Feldman, in r²SCAN+rVV10 without spin, by our plane-wave PAW DFT code. That relaxed the cell's atoms again at its volume, to 0.003 eV/Å, and found its force constants by perturbation theory, at 300 eV and Γ. They were interpolated to 4×4×4 wavevectors, with the long-ranged forces of the Born charges. A mode's diffusivity sums its couplings to the others by the heat flux, and we gave that sum's delta function a Gaussian's standard deviation of 0.3 meV, which is four spacings of the lower half of the modes. The modes have Bose–Einstein statistics, and the structure is frozen at every temperature. Anharmonicity, the long free paths of sound waves, any electrons' heat and a film's interfaces are left out.", "known_error": "It usually reads low, and it failed its check on changes. For about 35 chalcogenide glasses and films at room temperature, it gave a median of about 0.75 of the measured value, and 0.6 to 1.15 for eight in ten. Most bulk selenides read about 0.7, as did Ge₂Sb₂Te₅, the best-measured film, while one laboratory's films and two Te-rich glasses mostly read high. It followed the changes among bulk Ge–Ga–Se glasses, but among like tellurides it did worse than assuming none. Other temperatures are unchecked, and many such glasses soften or crystallise below 600 K.", "at_300_k_w_per_m_k": 0.151, "along_x_y_and_z_at_300_k_w_per_m_k": [0.148, 0.163, 0.142], "by_temperature_w_per_m_k": {"100 K": 0.138, "150 K": 0.146, "200 K": 0.149, "250 K": 0.15, "300 K": 0.151, "400 K": 0.152, "500 K": 0.153, "600 K": 0.153}}, "dielectric_response": {"method": "Perturbation theory in r²SCAN+rVV10 by our DFT code, on one shifted k-point, with the ions' part from the harmonic modes at Γ. One soft mode can dominate that part in a cell.", "known_error": "These weren't checked against measurements, and defect levels in a quenched cell's gap can inflate them. In 99 chalcogenide cells the electronic constant was a median 6% above that of a method in VASP, and the static one 9%. In this cell, the program warned that the k-points may be too few for this response.", "electronic_dielectric_constant": 13.4, "static_dielectric_constant": 35.1, "mean_born_charges_e": {"Sb": 3.24, "Se": -2.37, "Te": -1.92}}, "notes_on_the_results": {"remarks": ["3 of the 6 melts showed Bragg peaks at first, and ended amorphous only when cooled again, faster."]}, "run_times": ["r²SCAN+rVV10 relaxation, perturbation theory with a field and Allen–Feldman sums in our DFT code (100 atoms): 2,967 s on 16 vCPUs (AMD EPYC)."]}